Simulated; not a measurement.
{"formula": "Zn2TeSe", "space_group": "R3m", "property": "point defect", "of": {"defect": "interstitial Te"}, "method": {"name": "HSE06 supercell at one k-point, with the atoms held where r²SCAN+rVV10 left them after a search in PBEsol, and corrected for its size", "program": "VASP 6.6.1, with our DFT code for the band gap and the permittivities, and pydefect 0.10.1 for the correction", "known_error": "This sort of defect wasn't checked systematically, but donors' levels deeper than 0.1 eV were 0.3 eV from measured ones on average, and anion vacancies' 0.5 eV."}, "notes": ["Charges from +2 to −2 were calculated, in a supercell of 48 atoms whose images lie 11.0 Å apart. There, at one mean-value k-point, away from Γ, VASP relaxed 22 defect structures with PBEsol, and then, with r²SCAN+rVV10, the best at each charge that the defect held. A relaxation stops, often at its first step in the second functional, once it is predicted to gain under 4 meV more in the first or 8 meV in the second, and that gain is counted. One that runs out of steps may have up to 50 meV left. The size correction (after Kumagai and Oba) uses a static permittivity of 10.0 to 10.2 by axis.", "Each charge's spin was chosen at a k-point that splits degenerate levels, and in PBEsol unless another came close there, so a higher one may be the true one. Only its likeliest places were calculated, so a lower one may have been missed. Only the nearest neighbours are listed, so longer bonds may be left out.", "The remaining notes are on the crystal's structure and ground state.", "Without spin–orbit coupling, a narrow gap in r²SCAN+rVV10 of a compound of Sb, Te, Hg or Tl can be too wide as well as too narrow.", "With spin–orbit coupling a gap in r²SCAN+rVV10 is usually too narrow, so it needn't be nearer the real one than the gap without."], "caution": "Some of these results are doubtful; see the notes after them.", "values": {"host_band_gap_eV": 1.55, "stable_charges": [1, 0], "transition_levels": [{"charges": "+1/0", "above_valence_band_eV": 0.05, "below_conduction_band_eV": 1.5}]}, "structure": {"cell": {"a": 4.151, "c": 20.311}, "sites": [["Zn", "3a", 0, 0, 0], ["Zn", "3a", 0, 0, 0.4894], ["Te", "3a", 0, 0, 0.6189], ["Se", "3a", 0, 0, 0.1201]], "relaxed_in": "r²SCAN+rVV10", "starting_structure": "a calculated one from the Materials Project"}, "ground_state": {"method": "r²SCAN+rVV10", "program": "our DFT code", "energy_above_hull_meV_per_atom": 31, "magnetic_order": "none"}, "notes_on_the_results": {"notes": ["VASP then ran HSE06 on three of the defect's structures and on the perfect cell, with the atoms held. Those are the states that were stable in r²SCAN or might become so, and the hybrid hasn't tested any other charge. The valence-band top is the perfect cell's highest level, moved by r²SCAN's step from its k-point to the true top, and the gap of 1.5 eV is HSE06's by our DFT code. These values leave out spin–orbit coupling, which narrows the ground state's gap by 0.26 eV.", "As the Fermi level rises through the gap, the defect's charge goes from +1 to 0. (+1/0) lies 0.05 eV above the valence-band top and 1.50 eV below the conduction-band bottom. No negative state was found to be stable in the gap.", "Counting from the valence-band top, the study from r²SCAN+rVV10's energies, in the same gap, has (+1/0) at 0.08 eV.", "At a charge of 0, it has 1 Se at 2.50 Å and 3 Zn at 2.57 to 2.68 Å, and one Se atom has moved 1.6 Å away from it. At a charge of +1, with one unpaired electron and 73% of the atoms' spin on one Se and two Te, it has 1 Se at 2.51 Å and 3 Zn at 2.59 to 2.78 Å, and one Se atom has moved 1.7 Å away from it.", "The level (+1/0) lies so near the valence-band top that the charge +1 may not be stable.", "The remaining notes are on the crystal's structure and ground state.", "Another structure of this formula, one from Alexandria in space group I-42d, lies 17 meV per atom below the crystal."]}, "run_times": {"this_property": ["Our DFT code, r²SCAN single point, 2 runs (4 atoms): 4 s (108 k-points) and 7 s (392 k-points) on 4 vCPUs.", "Our DFT code, r²SCAN single point with band energies, 3 runs (4 atoms): from 5 s (108 k-points, bands at 68 k-points) to 9 s (108 k-points, bands at 3 k-points) on 4 vCPUs, summing to 19 s.", "Our DFT code, HSE06 single point (4 atoms, 196 k-points): 26 s on 16 vCPUs (Intel Xeon).", "Our DFT code, r²SCAN DFPT Γ-point phonons, permittivity and Born charges with their ground state (4 atoms, 256 k-points, 864-point k-mesh for the density and further k-points of its own for the field's response): 2.5 min on 4 vCPUs (Intel Xeon Platinum 8488C).", "pydefect, finite-size charge corrections, 20 runs: 2 to 3 s each on 4 vCPUs, summing to 50 s.", "Its runs, timed or not, include those on the perfect crystal, and the semilocal search for the defect's structures."]}}